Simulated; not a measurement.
{"formula": "Li4HfIrO6", "space_group": "C2", "property": "refractive index and optical absorption", "method": {"name": "r²SCAN by independent particles, moved to HSE06's gap, without excitons, local fields, phonons or spin–orbit coupling", "program": "dft", "known_error": "We have no test on magnets, and in our tests on 54 other crystals with direct gaps over 1.2 eV, it missed the refractive index measured below the gap by 3% on average."}, "notes": ["Spin–orbit coupling, which is left out, may change the gap and this spectrum.", "The onsets share the error of HSE06's gap. In our one test on a magnet of a 4d or 5d metal HSE06's gap was about 2 eV wider than the measured one, and in 44 magnetic insulators of 3d metals it missed by 0.7 eV on average.", "The remaining notes are on the crystal's structure and ground state.", "The magnetic orders were compared without spin–orbit coupling, which is strong on Ir, and can change which is lowest.", "r²SCAN can choose the wrong magnetic order, or give one to a crystal that really has none."], "caution": "Some of these results are doubtful; see the notes after them.", "values": {"refractive_index_at_long_wavelengths": 2.15, "electronic_permittivity": 4.64, "refractive_index_at_589_nm": 2.17, "refractive_index_at_589_nm_by_polarisation": {"at 10° from b": 2.07, "at 51° from c": 2.16, "at 34° from a": 2.29}, "birefringence_at_long_wavelengths": 0.186, "birefringence_at_589_nm": 0.228, "abbe_number": null, "onset_of_direct_absorption_at_1_per_μm_eV": 1.62, "onset_above_band_gap_eV": 0.14, "onset_of_direct_absorption_at_10_per_μm_eV": 2.54, "direct_absorption_at_589_nm_per_μm": 4.9, "efficiency_of_an_ideal_solar_cell_0.5_μm_thick_by_direct_absorption_percent": 21.1}, "structure": {"cell": {"a": 5.183, "b": 8.919, "c": 5.192, "beta": 108.77}, "sites": [["Li", "2a", 0, 0, 0], ["Li", "2a", 0, 0.3107, 0], ["Li", "2a", 0, 0.6343, 0], ["Li", "2b", 0, 0.153, 0.5], ["Hf", "2b", 0, 0.8125, 0.5], ["Ir", "2b", 0, 0.4881, 0.5], ["O", "4c", 0.2407, 0.6496, 0.749], ["O", "4c", 0.2455, 0.4837, 0.2696], ["O", "4c", 0.2453, 0.3283, 0.7364]], "relaxed_in": "r²SCAN", "starting_structure": "a calculated one from the Open Quantum Materials Database"}, "ground_state": {"method": "r²SCAN", "program": "dft", "energy_above_hull_meV_per_atom": 42, "magnetic_order": "antiferromagnetic"}, "notes_on_the_results": {"notes": ["Every transition is moved up by 1.30 eV, which makes the least direct gap 1.62 eV, as in HSE06. The band gap in HSE06 is 1.49 eV, and without phonons nothing is absorbed between the two.", "The transition across r²SCAN's least direct gap is forbidden or nearly so: its Kane energy 2|p|²/m is under 0.01 eV. No transition at that point up to 3.0 eV higher has a mean Kane energy of 1 eV.", "The polarisations' onsets lie close together: their spread, from where one reaches 1 per μm to where all do, is 0.01 eV.", "Up to 9 eV, the mean ε₂, smoothed by 0.1 eV, has 5 peaks, of which the lowest in energy and the most prominent are 1.1 at 1.7 eV, 1.6 at 2.6 eV, 1.9 at 4.5 eV and 6.1 at 7.2 eV.", "Light of 589 nm lies above the direct gap, so the index there is the real part of a complex one, which we haven't tested and which can change fast with the wavelength. The mean index rises by 0.6128 from 656 to 486 nm, for an Abbe number of 1.9, which doesn't count, since the crystal absorbs at or near those wavelengths.", "Sunlight (AM1.5G) offers 29.4 mA/cm² above the band gap of 1.49 eV, of which a film 500 nm thick on a mirror, with no reflection at its front, absorbs 19.5 by direct transitions. With only the radiative loss of a perfect absorber with that gap, a film's efficiency would be 21.1%. That is as uncertain as the absorption near the edge.", "The shift exceeds the gap that it corrects, so the strength of the absorption near the edge is uncertain. Where that absorption is strong, the index is uncertain too, even at long wavelengths. In a magnet one shift for all transitions is crude, and those within an ion's own shell, which colour many such crystals, are missing. If p, d or f levels of Ir form a band edge, spin–orbit coupling mixes them, which can brighten a weak or forbidden transition, though not one that parity forbids.", "HSE06 can hold up moments and open a false gap in a compound of a 4d or 5d metal that is really a metal, as many ruthenates and molybdates are.", "The remaining notes are on the crystal's structure and ground state.", "Without a U, the gap in r²SCAN of a compound with moments on an open d shell can be several times too narrow."]}, "run_times": {"this_property": ["HSE06 single point with band energies (24 atoms, 36 k-points, bands at 9 k-points, spin-polarised): 2.4 min on 16 vCPUs (Intel Xeon).", "r²SCAN single point with independent-particle optics (24 atoms, 450 k-points, 168 bands, k·p interpolation between the k-points, spin-polarised): 11 min on 16 vCPUs (Intel Xeon).", "r²SCAN single point with independent-particle optics (24 atoms, 450 k-points, 1 k-point for the optics, 47 empty bands, spin-polarised): 9.3 min on 16 vCPUs (Intel Xeon).", "Together these used 6.0 vCPU-hours."]}}